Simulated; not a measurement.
{"formula": "Ni2Pd6Pt", "space_group": "C2/m", "property": "magnetic ground state among collinear orders", "method": {"name": "r²SCAN", "program": "dft", "known_error": "On metals of V to Ni other than oxides and halides in our tests, it told rightly whether a magnet has a net moment or is an antiferromagnet in 82 of 96, made strong magnets' net moments 14% too large on average, and gave moments to 13 of 22 that have no magnetic order. Its competing phases and elements may have used any of our builds. Put on one zero, their energies agreed within 0.13 meV per atom in nine of ten, but about one magnetic run in fifty ended in another state."}, "notes": ["The moments are spins alone, and a site's is that within a sphere whose radius is about 0.4 of its atom's shortest bond.", "A label such as Pd1 counts that element's sites, in the structure's order.", "The values with spin–orbit coupling rest on a further run, with no atom moved and the spins started along c. All the others leave it out.", "Moments that are too large can reverse the polarisation's sign, as they do in iron.", "In our tests r²SCAN made most magnetic metals' net moments too large, a few by over half. A weak moment can be several times too large, and even a large one may not be real."], "caution": "Some of these results are doubtful; see the notes after them.", "structure": {"cell": {"a": 8.678, "b": 3.886, "c": 8.079, "beta": 110.29}, "sites": [["Ni", "4i", 0.3406, 0, 0.4434], ["Pd", "4i", 0.0178, 0, 0.3452], ["Pd", "4i", 0.3176, 0, 0.758], ["Pd", "4i", 0.3391, 0, 0.1178], ["Pt", "2a", 0, 0, 0]], "relaxed_in": "r²SCAN", "starting_structure": "a calculated one from the Alexandria database"}, "values": {"magnetic_order": "ferromagnetic", "kind_of_order_is_decided_in_this_method": true, "net_moment_μB_per_formula_unit": 4.11, "magnetisation_T": 0.37, "site_moments_μB": {"Ni": 1.18, "Pd1": 0.27, "Pd2": 0.29, "Pd3": 0.26, "Pt": 0.33}, "spin_polarisation_at_fermi_level_percent": -44, "with_spin_orbit": {"sizes_of_spin_moments_μB": {"Ni": 1.17, "Pd": 0.25, "Pt": 0.29}, "net_spin_moment_μB_per_formula_unit": 3.92}, "without_it_on_the_same_k_points": {"sizes_of_spin_moments_μB": {"Ni": 1.18, "Pd": 0.28, "Pt": 0.34}, "net_spin_moment_μB_per_formula_unit": 4.12}, "list_of_orders": [{"order": "parallel spins", "energy_meV_per_magnetic_atom": 0}, {"order": "spins opposed in none of the Ni–Ni pairs at 2.60 Å, none at 2.84 Å and all at 7.05 Å", "energy_meV_per_magnetic_atom": 15.3}, {"order": "spins opposed in none of the Ni–Ni pairs at 2.60 Å, 1/4 at 2.84 Å and 3/4 at 7.05 Å", "energy_meV_per_magnetic_atom": 40}, {"order": "spins opposed in none of the Ni–Ni pairs at 2.60 Å, all at 2.84 Å and all at 7.05 Å", "energy_meV_per_magnetic_atom": 44}, {"order": "spins opposed in all of the Ni–Ni pairs at 2.60 Å, none at 2.84 Å and all at 7.05 Å", "energy_meV_per_magnetic_atom": 55}]}, "ground_state": {"method": "r²SCAN", "program": "dft", "energy_above_hull_meV_per_atom": 31}, "notes_on_the_results": {"notes": ["By their coarse meshes of k-points, the list's energies can be several meV off.", "The polarisation is averaged over about 0.1 eV, and is negative since it favours the minority spin.", "This is the lowest state found from 13 collinear starts. The list's distances and energies, per Ni, are from rougher runs with fewer k-points, on the structure relaxed from parallel spins. With the two compared states relaxed and with the full k-points, the best other state lies 12.4 meV per Ni higher. The list leaves out further states, from +49 up."]}}